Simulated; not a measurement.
{"formula": "AgAl0.733Sc0.267O2", "space_group": "R-3m", "property": "random alloy", "of": {"alloy": "AgAl1-xScxO2", "x": 0.267}, "method": {"name": "r²SCAN on a special quasirandom cell of 120 atoms, at 0 K and without the entropy of mixing; the gap is HSE06's without spin–orbit coupling, self-consistent on one k-point, plus what a dense mesh adds in the end members, and with degenerate band edges averaged", "program": "The DFT code, and icet 4.0 for the arrangement", "known_error": "In our tests on 80 compounds of Cu or Ag, HSE06 missed the measured gap by 0.35 eV on average, and was usually too narrow."}, "notes": ["The distances are means over each shared site's 6 nearest atoms.", "Our list of phases has no other structure of this formula, so none was compared.", "Coordinates of k are in the reciprocal axes of the conventional cell."], "caution": "Some of these results are doubtful; see the notes after them.", "structure": {"cell": {"a": 2.965, "c": 18.434}, "sites": [["Ag", "3a", 0, 0, 0], [{"Al": 0.733, "Sc": 0.267}, "3b", 0, 0, 0.5], ["O", "6c", 0, 0, 0.1138]], "relaxed_in": "r²SCAN", "starting_structure": "one between the relaxed AgAlO2 and AgScO2, both begun in the structure of AgAlO2, which is a calculated one from the Materials Cloud three-dimensional crystals database, as copied in the data set Massive Atomic Diversity"}, "values": {"band_gap_eV": 2.93, "band_gap_with_spin_orbit_eV": 2.92, "gap_type": null, "bowing_at_this_x_eV": null, "end_members_gaps_in_this_structure_eV": {"AgAlO2": 2.8, "AgScO2": 3.51}, "mixing_energy_meV_per_atom": 29.2, "interaction_parameter_eV_per_shared_site": 0.598, "formation_energy_eV_per_atom": -2.237, "density_g_per_cm3": 6.09, "volume_Å3_per_atom": 11.7, "volume_above_vegards_law_percent": -0.1, "mean_nearest_neighbour_distances_Å": {"Al–O": 1.93, "Sc–O": 2.09}}, "ground_state": {"method": "r²SCAN", "program": "dft", "energy_above_hull_meV_per_atom": 29}, "notes_on_the_results": {"notes": ["The valence top has only 38% of its weight near k = (0.09, 0.45, 1), unlike an end member's, so the gap counts as neither direct nor indirect. It may be narrower in a larger cell.", "The bowing has no value, since a band edge is unlike the end members'. Taken as they stand, the gaps would give 0.62 eV.", "That figure is of the gap from near k = (0.09, 0.45, 1) to Γ, which is 2.80 eV in AgAlO2 and 3.75 in AgScO2.", "The structure is the supercell's average, in AgAlO2's symmetry, and the atoms lie up to 0.22 Å from its sites. A learned potential took the relaxation's first steps, and DFT finished it.", "The formation energy is relative to fcc Ag, hcp Sc (ferromagnetic in r²SCAN, unlike the real metal; the moments lower it by about 40 meV per atom), fcc Al and O₂ molecules."]}, "run_times": {"this_property": ["r²SCAN single point, 7 runs (4 atoms): from 4 s to 7 s (both of those: 196 k-points, spin-polarised) on 4 vCPUs (AMD EPYC), summing to 39 s.", "r²SCAN relaxation, 4 runs (4 atoms): from 4 s (108 k-points, 2 steps) to 6 s (100 k-points, 6 steps) on 4 vCPUs (AMD EPYC), summing to 21 s.", "r²SCAN relaxation (120 atoms, 2×2×2 k-mesh, 4 steps): 74 s on 16 vCPUs (AMD EPYC).", "r²SCAN single point with band energies, 6 runs (4 atoms): from 4 s (256 k-points, bands at 155 k-points) to 6 s (196 k-points, bands at 151 k-points) on 4 vCPUs (AMD EPYC), summing to 27 s.", "r²SCAN single point with band energies (120 atoms, 1 k-point, bands at 13 k-points): 67 s on 16 vCPUs (AMD EPYC).", "The learned potential PET-MAD, first guess at the structure, which DFT may not use (4 atoms): 11 s on 4 vCPUs (AMD EPYC).", "The learned potential PET-MAD, relaxations of the shaken end members, with the choice of their supercell (120 atoms): 65 s on 4 vCPUs (AMD EPYC).", "HSE06 single point with band energies, 4 runs (4 atoms, bands at 5 k-points): from 8 s (256 k-points) to 11 s (30 k-points) on 16 vCPUs (AMD EPYC), summing to 37 s.", "icet and the learned potential PET-MAD, search for a special quasirandom structure, and its relaxation to start DFT from (120 atoms): 65 s on 4 vCPUs (AMD EPYC).", "r²SCAN+SOC single point with band energies, 2 runs (4 atoms, 30 k-points, bands at 5 k-points): 6 to 7 s each on 4 vCPUs (AMD EPYC).", "HSE06 single point with unfolded bands (120 atoms, 1 k-point, bands at 4 k-points): 34 min on 16 vCPUs (AMD EPYC).", "Together these used 10 vCPU-hours.", "Its runs, timed or not, include those on its pure end members."]}}